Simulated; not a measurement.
{"formula": "Ta2Pt3S8", "space_group": "Pbam", "property": "relaxed structure and formation energy", "method": {"name": "r²SCAN", "program": "our DFT code", "known_error": "On compounds other than oxides and halides in our tests, it missed measured formation enthalpies by 0.06 eV per atom and volumes by 1.6% on average. Its competing phases and elements may have used any of our builds. Put on one zero, their energies agreed within 0.13 meV per atom in nine of ten, but about one magnetic run in fifty ended in another state."}, "notes": ["A learned potential took the relaxation's first steps, and DFT finished it. No distortion of lower symmetry was looked for, except any that an order of spins or orbitals brings, so the crystal may be unstable against one.", "The values with spin–orbit coupling rest on a further run, with no atom moved. All the others leave it out. In our tests on six compounds, our DFT code and VASP differed by 0.01 eV per atom on average in the coupling's effect on the formation energy.", "The hull is built from a list of measured and predicted phases of these elements, in the same method. Most of those were relaxed by a learned potential and then loosely by DFT, which in a few left the potential's cell as it was.", "In our tests the cohesive energies of 22 transition metals missed by 0.4 eV per atom on average, and a compound carries its elements' errors in proportion.", "A label such as Pt1 counts that element's sites, in the structure's order.", "The formation energy is relative to fcc Pt, bcc Ta and orthorhombic S₈.", "Our list of phases has no other structure of this formula, so none was compared."], "structure": {"cell": {"a": 10.618, "b": 14.634, "c": 3.46}, "sites": [["Pt", "2a", 0, 0, 0], ["Pt", "4g", 0.1416, 0.2751, 0], ["Ta", "4h", 0.199, 0.8761, 0.5], ["S", "4g", 0.0321, 0.8427, 0], ["S", "4g", 0.2204, 0.9982, 0], ["S", "4h", 0.0703, 0.372, 0.5], ["S", "4h", 0.2362, 0.7107, 0.5]], "relaxed_in": "r²SCAN", "before_relaxation": {"source": "a calculated one from the Materials Project", "space_group": "Pbam", "cell": {"a": 10.577, "b": 14.641, "c": 3.463}, "sites": [["Pt", "2a", 0, 0, 0], ["Pt", "4g", 0.1386, 0.2763, 0], ["Ta", "4h", 0.2008, 0.8772, 0.5], ["S", "4g", 0.0337, 0.8429, 0], ["S", "4g", 0.2214, 0.9994, 0], ["S", "4h", 0.0674, 0.3731, 0.5], ["S", "4h", 0.2388, 0.712, 0.5]]}}, "values": {"formation_energy_eV_per_atom": -0.877, "energy_above_hull_meV_per_atom": 0, "cohesive_energy_eV_per_atom": 5.23, "band_gap_eV": 0.89, "gap_is_direct": false, "least_direct_gap_eV": 1.02, "density_g_per_cm3": 7.44, "volume_Å3_per_atom": 20.68, "magnetic_order": "none", "formation_energy_with_spin_orbit_eV_per_atom": -0.866, "band_gap_with_spin_orbit_eV": 0.8, "least_direct_gap_with_spin_orbit_eV": 0.94, "dimensions_of_bonding": 3, "is_polar": false, "nearest_neighbours_Å": {"Pt–S": 2.33, "Ta–S": 2.45}, "neighbours": {"Pt1": "4 S (2 at 2.33 and 2 at 2.34 Å) and 4 Ta at 3.28 Å [PtS₄ square, angles 81 to 99°]", "Pt2": "5 S (4 at 2.36 and 1 at 2.52 Å) and 2 Ta at 2.83 Å", "Ta": "6 S (2 at 2.45, 2 at 2.50 and 2 at 2.52 Å) and 4 Pt (2 at 2.83 and 2 at 3.28 Å) [TaS₆ trigonal prism]", "S1": "2 Pt at 2.33 and 2.52 Å and 2 Ta at 2.52 Å", "S2": "1 Pt at 2.34 Å and 2 Ta at 2.50 Å", "S3 and S4": "2 Pt at 2.36 Å and 1 Ta at 2.45 Å"}, "shortest_distances_of_other_pairs_Å": {"Pt–Pt": 3.46, "Ta–Ta": 3.46}, "lowest_mixture_of_other_formulas": [{"formula": "Ta2PtS6", "space_group": "C2/m", "share_of_atoms": 0.692, "formation_energy_eV_per_atom": -0.993, "structure_is_by_analogy": true}, {"formula": "PtS", "space_group": "P4_2/mmc", "share_of_atoms": 0.308, "formation_energy_eV_per_atom": -0.546, "structure_is_from": "the Materials Project"}], "energy_above_that_mixture_meV_per_atom": -22}, "notes_on_the_results": {"notes": ["Through its 4 S, Pt1 shares edges with 4 Ta, and corners with 2 Pt (Pt–S–Pt 125°). Through its 5 S, Pt2 shares edges with 2 Pt and 2 Ta, and corners with 1 Pt (Pt–S–Pt 125°) and 2 Ta. Through its 6 S, Ta shares edges with 4 Pt and 2 Ta, and corners with 2 Pt.", "The relaxed crystal is itself among the listed phases, one from the Materials Project, and the Materials Project or the COD lists a sample in its space group.", "No moments survive from a start with parallel spins.", "The band gap is indirect, from a point near k = (0.08, 0, 0) to the zone-boundary point k = (0, 0, 0.5). The least direct gap lies at Γ. Here k is in the reciprocal axes of the conventional cell.", "At its size, the gap in r²SCAN is typically 20 to 40% too narrow, by our tests, and can be under half the real one."]}, "run_times": {"relaxation_and_ground_state": ["Our DFT code, r²SCAN single point, 2 runs (26 atoms): 18 s (24 k-points) and 36 s (20 k-points, spin-polarised) on 4 vCPUs (AMD EPYC).", "Our DFT code, r²SCAN single point, 2 runs (26 atoms): 10 s (84 k-points) and 14 s (80 k-points) on 16 vCPUs (AMD EPYC).", "Our DFT code, r²SCAN relaxation (26 atoms, 42 k-points, 6 steps): 21 s on 16 vCPUs (AMD EPYC).", "Our DFT code, r²SCAN single point with band energies, 2 runs (26 atoms, 60 k-points): 14 s (bands at 25 k-points) and 25 s (bands at 78 k-points) on 16 vCPUs.", "Our DFT code, r²SCAN+SOC single point with band energies (26 atoms, 24 k-points, bands at 12 k-points): 30 s on 16 vCPUs (AMD EPYC).", "Together these used 34 vCPU-minutes."]}}